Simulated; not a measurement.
{"property": "adsorption energy", "adsorbate": "Sn(NMe2)4", "adsorbate_name": "tetrakis(dimethylamido)tin", "adsorbate_formula": "C8H24N4Sn", "surface": "α-cristobalite SiO₂(101) with 4.9 single silanols per nm²", "series": ["Adsorption of compounds of Sn on α-cristobalite SiO₂(101) with 4.9 single silanols per nm², changing the ligands", "Adsorption of the compounds M(NMe2)4 on α-cristobalite SiO₂(101) with 4.9 single silanols per nm², changing the central atom M", "Adsorption of Sn(NMe2)4 on hydroxylated crystalline oxides, changing the oxide", "Adsorption of Sn(NMe2)4 on hydroxylated SiO₂, changing its form and face", "Adsorption of Sn(NMe2)4 on the metals, nitrides and oxides that meet in selective deposition, changing the surface", "Adsorption of Sn(NMe2)4 on α-cristobalite SiO₂(101), changing how the surface is ended"], "definition": "The energy of the slab with one adsorbate, less those of the relaxed clean slab and the free adsorbate, so that a negative one means binding. It has no zero-point, thermal or spin–orbit term.", "method": "Plane-wave PAW DFT, with a dipole correction and Gaussian smearing of 0.01 eV, extrapolated to none. r²SCAN+rVV10 relaxed the slabs at a cutoff of 570 eV with the Γ point. rev-vdW-DF2, RPBE-D3, HSE06-D3 and ωB97M-V are self-consistent single points on those structures, at 510 eV (570 for ωB97M-V). D3 is the dftd3 library's, with zero damping for RPBE and Becke–Johnson damping for HSE06. The free adsorbate is in a box, at Γ, relaxed from a conformer that the learned potential OrbMol chose. The DFT code's cutoffs are the middle of a smooth edge, and its single points have its search for lower electronic states. The slab's runs have no spin, and that with the adsorbate was tested for a magnetic state.", "slab": "The slab was cut from the bulk crystal, with two sheets of tetrahedra. Its lowest layers are held at the bulk's places, and their cut bonds are capped with H. Its top was annealed with the learned potential PET-MAD-S 1.6, and r²SCAN+rVV10 then chose among several forms. Its cell has 64 O, 32 Si and 16 H, and one adsorbate on one side, which is 0.61 per nm².", "search": "The learned potential PET-MAD with D3 and another learned potential proposed poses from 240 starts and 48 further moves. DFT took a few steps in 10 trials, and went on to relax 3. The search was for the whole molecule, and didn't look for its reactions, whose products may lie much lower. Starts were put in contact, so a barrier may lie between the gas and a structure here.", "known_errors": "Against 14 measured energies of small molecules on hydroxylated silica, r²SCAN+rVV10 failed our check. It missed them by 0.51 eV on average (95% of their mean), mostly binding too strongly, and changes between like cases by 0.30 eV (326%). The other methods' errors in the energies were 83% in rev-vdW-DF2, 78% in RPBE-D3, 101% in HSE06-D3 and 93% in ωB97M-V. All but one of those cases set a powder against the best site of a small patch of glass, which has deep hollows and strained Si. They leave out additions across a Si–O bond, by a rule made after the first results. On quartz, the one crystal, r²SCAN+rVV10's error was 5%. None of those adsorbates had Sn. In 76 adsorptions of molecules on silicon and, less often, its oxide and nitride, mostly weak ones, the mean differences from our values corrected to CCSD(T) were 8% (0.05 eV) for r²SCAN+rVV10, 10% for rev-vdW-DF2, 12% for ωB97M-V, 15% for RPBE-D3 and 17% for HSE06-D3. In 70 random cases, two searches that were at least as thorough as this one differed by over 0.05 eV in five (by up to 1.2 eV, or about 50%), and in a sixth only one of them found a minimum with the molecule whole. So a lower structure is missed in a few per cent or more. In 25 cases, 1.3 to 2 times the area moved the energy by 0.02 eV on average (1%), and 0.19 at most. In 27 cases on nine crystalline faces, a slab half as thick again moved it by 0.01 eV on average (1%) and 0.08 at most, but on rutile TiO₂(110) the thickness moved it by up to 0.3 eV (12%).", "adsorption_energy_eV": {"r²SCAN+rVV10": -1.36, "rev-vdW-DF2": -1.24, "RPBE-D3": -1.25, "HSE06-D3": -1.37, "ωB97M-V": -1.28}, "agreement": "The 5 functionals agree on the sign. They span 0.13 eV, or 10% of r²SCAN+rVV10's value.", "log10_of_the_desorption_rate_per_s": {"about": "Only an estimate, which takes the binding energy for the barrier. Its prefactor of 1e16 per second is assumed, and could be off by two or three powers of ten. Each 0.1 eV of error in the energy is about another, and r²SCAN+rVV10 mostly binds too strongly, so the true rate is probably higher, and may lie outside the range. A reaction may come first.", "150 °C": {"r²SCAN+rVV10": 0, "range_over_the_functionals": [0, 1]}, "300 °C": {"r²SCAN+rVV10": 4, "range_over_the_functionals": [4, 5]}}, "in_r²SCAN+rVV10": {"geometry": {"about": "A bond here is a distance within 0.4 Å of the sum of two covalent radii, or 0.3 Å with H.", "binding": "No atom of it is within bonding distance of the surface. It accepts 3 hydrogen bonds.", "hydrogen_bonds_ang": [{"surface O–H···N": 1.68}, {"surface O–H···N": 1.76}, {"surface O–H···N": 1.83}], "height_of_its_lowest_C_over_the_outermost_O_ang": 1.09, "its_most_changed_bonds_free_and_adsorbed_ang": {"Sn–N": [[2.033, 2.074], [2.033, 2.063], [2.033, 2.061], [2.033, 2.034]], "C–N": [[1.451, 1.472], [1.451, 1.47], [1.451, 1.47], [1.451, 1.469]]}, "largest_move_in_the_slab_but_for_H_ang": {"O": 0.34}, "shortest_distance_to_its_periodic_images_ang": 5.84}, "parts_of_the_energy_eV": {"straining_the_slab": 0.52, "straining_the_adsorbate": 0.32, "between_its_periodic_images_without_the_slab": -0.01, "joining_the_two_in_those_shapes": -2.19}, "rVV10's_term_within_the_whole_eV": -0.57, "bader_charges_e": {"net_on_the_adsorbate's_atoms": 0.19, "at_its_closest_bonds_before_and_after": {"surface H (which had bonds to 1 O)": [0.62, 0.62], "adsorbate N (which had bonds to 2 C and 1 Sn)": [-1.23, -1.2]}}, "dipole_of_the_free_adsorbate_debye": 0.0, "shift_of_the_vacuum_level_on_adsorption_eV": -1.18, "other_relaxed_structures": [{"binding": "No atom of it is within bonding distance of the surface. It accepts 2 hydrogen bonds.", "energy_from_the_same_zero_eV": -1.27}, {"binding": "It has become C8H25N4Sn (with H from the slab, with no bond to the surface). Within the slab 1 O–H bond opened.", "energy_from_the_same_zero_eV": -1.07}], "structure": {"about": "In Å, from the slab's nearest atom, with z along the outward normal.", "cell_ang": [[12.857, 0.0, 0.0], [-2.052, 12.692, 0.0], [0.0, 0.0, 32.0]], "adsorbate": ["Sn 1.80 2.12 1.76", "C 2.53 1.89 4.72", "N 1.52 2.30 3.76", "C 0.18 2.18 4.29", "H 2.45 0.83 5.02", "H 2.44 2.50 5.63", "H 3.53 2.05 4.32", "H -0.57 2.41 3.53", "H 0.03 2.88 5.12", "H -0.04 1.17 4.68", "C -0.62 3.24 0.38", "N 0.66 3.64 0.96", "C 0.46 4.75 1.91", "H -0.48 2.45 -0.36", "H -1.07 4.10 -0.13", "H -1.35 2.89 1.13", "H -0.24 4.51 2.71", "H 1.41 5.05 2.36", "H 0.06 5.61 1.36", "C 2.30 -0.51 0.35", "N 1.26 0.23 1.09", "C 0.71 -0.61 2.16", "H 1.82 -1.34 -0.18", "H 2.77 0.13 -0.40", "H 3.06 -0.94 1.00", "H 0.32 -1.53 1.72", "H -0.12 -0.10 2.65", "H 1.45 -0.89 2.92", "C 4.78 1.54 1.79", "N 3.77 2.47 1.28", "C 4.16 3.85 1.60", "H 4.47 0.50 1.62", "H 4.99 1.67 2.85", "H 5.72 1.70 1.24", "H 3.49 4.56 1.11", "H 5.17 4.04 1.23", "H 4.17 4.05 2.68"], "nearest_atoms_of_the_slab": ["H 0.00 0.00 0.00", "H 4.32 2.45 -0.40", "H 1.23 4.77 -0.37", "H 4.93 4.85 -0.83", "O 2.04 -2.07 -2.58", "O 0.89 1.25 -2.13", "O 4.92 5.81 -0.76", "O 3.02 -3.64 -0.78", "O -0.67 -0.31 -0.69", "O -2.83 4.40 -2.14", "O 4.89 2.65 -1.19", "O 1.29 5.47 -1.07", "Si -0.40 0.26 -2.17", "H 0.67 -3.89 -0.79", "O -1.71 1.10 -2.60", "O 3.37 1.34 -2.98", "O -0.33 4.49 -2.99", "Si 3.37 -2.92 -2.21", "O 4.61 -1.90 -2.08", "Si -1.80 5.15 -3.13", "O -4.20 2.68 -0.73", "H 8.51 1.73 -0.73", "Si 1.18 4.91 -2.58", "Si 1.91 2.00 -3.14", "Si 4.86 1.83 -2.58", "O -0.24 -4.03 -1.08", "H 1.38 8.19 -0.62", "O 2.06 3.55 -2.73"]}}, "orbital_levels_from_the_vacuum_eV": {"about": "A thin slab's edges differ from a thick crystal's, and may be those of either face. An empty level within 1.2 eV of the vacuum is left out.", "r²SCAN+rVV10": {"clean_slab_over_the_whole_zone": {"highest_filled": -8.31, "lowest_empty": -1.59}, "free_adsorbate": {"highest_filled": -4.72}, "with_the_adsorbate_on_the_mesh": {"highest_filled": -5.11, "lowest_empty": -1.46, "shares_of_those_on_the_adsorbate": [0.98, 0.95]}}, "HSE06": {"clean_slab_over_the_whole_zone": {"highest_filled": -9.17, "lowest_empty": -1.4}, "free_adsorbate": {"highest_filled": -5.41}, "with_the_adsorbate_on_the_mesh": {"highest_filled": -5.79, "shares_of_those_on_the_adsorbate": [0.98]}}}, "runs_below": "They are those on the slab with its adsorbate, and any that ran out of memory. The references' had like inputs, and are left out with their warnings. The first steps were stopped after six on purpose, which the DFT code can call a failure.", "run_times": ["run in the DFT code that needed more memory, 4 runs: 44 to 115 s each on 8 vCPUs (AMD EPYC).", "relaxations with a learned potential, and not DFT (149 atoms): 32 s on one shared H100.", "search for poses with the learned potential PET-MAD-S 1.6.0 and D3 (149 atoms): 2,648 s on 16 vCPUs (AMD EPYC).", "r²SCAN+rVV10 first steps from several poses in the DFT code, 3 runs (149 atoms): 288 to 550 s each on 8 vCPUs (AMD EPYC).", "r²SCAN+rVV10 relaxation, 3 runs (149 atoms): 238 to 451 s each on 8 vCPUs (AMD EPYC).", "r²SCAN+rVV10 single point, 3 runs (149 atoms): 81 to 148 s each on 16 vCPUs (AMD EPYC, Intel Xeon).", "rev-vdW-DF2 and RPBE single points (149 atoms): 72 s on 8 vCPUs (AMD EPYC).", "HSE06 single point (149 atoms): 17 s on one H200.", "ωB97M-V single point (149 atoms): 25 s on one H100."]}